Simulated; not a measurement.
{"formula": "K2TeBr6", "space_group": "Fm-3m", "property": "refractive index and optical absorption", "method": {"name": "r²SCAN+rVV10 by independent particles, moved to HSE06's gap, without excitons, local fields, phonons or spin–orbit coupling", "program": "dft", "known_error": "In our tests on 54 crystals with direct gaps over 1.2 eV, it missed the refractive index measured below the gap by 3% on average, while Abbe numbers were about a quarter too high, and absorption near the edge was often only half the measured."}, "notes": ["The onsets share the error of HSE06's gap. In our tests on 150 semiconductors to which it gave 1 to 4 eV, HSE06 missed the measured gap by 0.3 eV on average, and was up to about 1 eV too narrow in ionic ones.", "The remaining notes are on the crystal's structure and ground state.", "A real form can lie above another if it is made at high pressure or temperature. DFT can also misrank two forms, as r²SCAN puts rutile above anatase, and hcp Co above bcc.", "The gap of a halide in r²SCAN+rVV10 is typically 25 to 35% too narrow, by our tests."], "caution": "Some of these results are doubtful; see the notes after them.", "values": {"refractive_index_at_long_wavelengths": 2.2, "electronic_permittivity": 4.85, "refractive_index_at_589_nm": 2.43, "abbe_number": null, "onset_of_direct_absorption_at_1_per_μm_eV": 2.73, "onset_above_band_gap_eV": 0.36, "onset_of_direct_absorption_at_10_per_μm_eV": 2.86, "direct_absorption_at_589_nm_per_μm": 0, "efficiency_of_an_ideal_solar_cell_0.5_μm_thick_by_direct_absorption_percent": 6.9}, "structure": {"cell": {"a": 10.621}, "sites": [["K", "8c", 0.25, 0.25, 0.25], ["Te", "4a", 0, 0, 0], ["Br", "24e", 0.2541, 0, 0]], "relaxed_in": "r²SCAN+rVV10", "starting_structure": "a calculated one from the Materials Project"}, "ground_state": {"method": "r²SCAN+rVV10", "program": "dft", "energy_above_hull_meV_per_atom": 23, "magnetic_order": "none"}, "notes_on_the_results": {"notes": ["Every transition is moved up by 0.42 eV, which makes the least direct gap 2.73 eV, as in HSE06. The band gap in HSE06 is 2.37 eV, and without phonons nothing is absorbed between the two.", "The transition across r²SCAN+rVV10's least direct gap, at L, is allowed: its Kane energy 2|p|²/m is 1.79 eV, as a mean over polarisations.", "Up to 10 eV, the mean ε₂, smoothed by 0.1 eV, has peaks of 8.0 at 3.7 eV, 6.7 at 4.8 eV, 2.3 at 6.1 eV and 6.3 at 8.7 eV.", "The index rises by 0.2890 from 656 to 486 nm, for an Abbe number of 5.0, which doesn't count, since the crystal absorbs at or near those wavelengths.", "Sunlight (AM1.5G) offers 7.9 mA/cm² above the band gap of 2.37 eV, of which a film 500 nm thick on a mirror, with no reflection at its front, absorbs 3.7 by direct transitions. With only the radiative loss of a perfect absorber with that gap, a film's efficiency would be 6.9%. With so indirect a gap a real film also absorbs with a phonon's help, as silicon does, and could be far more efficient.", "Spin–orbit coupling, which is left out, narrows the least direct gap by 0.11 eV, and may move the onsets by as much.", "The remaining notes are on the crystal's structure and ground state.", "The crystal lies 23 meV per atom above another structure of this formula, a measured one (COD 2107057) in space group P2_1/c."]}, "run_times": {"this_property": ["HSE06 single point with band energies, 2 runs (9 atoms, 3×3×3 k-mesh): 8 s (bands at 1 k-point) and 12 s (bands at 3 k-points) on 16 vCPUs.", "r²SCAN+rVV10 single point with independent-particle optics (9 atoms, 4×4×4 k-mesh, 90 bands, k·p interpolation between the k-points): 16 s on 4 vCPUs (AMD EPYC).", "r²SCAN+rVV10 single point with independent-particle optics (9 atoms, 4×4×4 k-mesh, 1 k-point for the optics, 19 empty bands): 10 s on 4 vCPUs (AMD EPYC).", "Together these used 7.1 vCPU-minutes."]}}